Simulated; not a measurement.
{"material": "amorphous Sb₂₇Ge₂₁As₁₄S₃₈", "nominal_atomic_percent": {"As": 14.0, "Ge": 21.0, "S": 38.0, "Sb": 27.0}, "how_its_cells_were_made": "A learned potential (a NEP) cooled 6 melts of about 100 atoms (starting temperature 1200 K) at 0.7 K/ps, under 0.3 GPa, and another, PET-MAD, annealed them. VASP, in r²SCAN+rVV10 without spin, then relaxed each glass's atoms and volume at 0 K. The melts were cooled under a load, which was chosen to bring six trial glasses near their measured densities. So fast a quench leaves more disorder than a real glass has, and the composition may really crystallise or unmix.", "cell": "Number 5 of 6. One cell's values scatter about the glass's.", "atoms_in_the_cell": {"As": 14, "Ge": 20, "S": 37, "Sb": 26}, "structure": {"method": "A learned potential's quench, last relaxed in r²SCAN+rVV10 by our DFT code.", "cubic_cell_side_angstrom": 13.716, "positions_angstrom": {"As": [[7.6, 4.27, 8.35], [4.84, 6.84, 9.42], [0.04, 4.53, 9.61], [8.47, 2.02, 0.54], [10.2, 10.4, 3.48], [2.18, 12.74, 8.93], [11.05, 0.78, 3.87], [3.64, 0.66, 10.03], [12.87, 1.23, 7.11], [7.19, 9.91, 6.48], [5.8, 10.61, 4.59], [10.4, 2.24, 9.49], [11.45, 3.18, 3.9], [10.4, 1.46, 7.14]], "Ge": [[10.21, 10.15, 11.2], [7.32, 5.69, 11.9], [3.26, 5.88, 7.81], [4.2, 11.74, 7.89], [8.29, 11.89, 7.81], [1.68, 11.14, 10.85], [3.48, 2.07, 0.79], [13.34, 6.06, 7.21], [9.02, 9.03, 5.2], [7.89, 4.37, 1.36], [13.24, 9.09, 12.67], [13.46, 2.87, 5.37], [12.81, 7.95, 5.29], [12.82, 11.98, 5.57], [2.02, 10.05, 5.71], [12.83, 2.3, 9.33], [1.9, 1.54, 11.58], [6.61, 1.26, 12.8], [10.04, 6.97, 2.84], [4.76, 12.62, 11.29]], "S": [[7.23, 1.26, 10.69], [12.37, 9.99, 4.09], [2.37, 11.93, 4.54], [9.3, 9.35, 9.32], [1.48, 8.38, 4.41], [1.52, 7.26, 7.74], [10.82, 11.66, 6.93], [0.39, 10.67, 7.08], [8.27, 7.14, 4.19], [8.65, 11.36, 12.22], [5.93, 12.92, 13.24], [5.78, 11.44, 9.53], [13.6, 0.81, 10.86], [6.77, 4.33, 3.24], [1.42, 1.67, 4.42], [11.77, 11.6, 10.5], [10.18, 8.94, 1.74], [2.65, 7.58, 0.95], [3.36, 11.25, 12.33], [9.94, 5.28, 1.38], [11.97, 6.4, 3.75], [2.68, 4.13, 0.91], [6.42, 5.63, 0.25], [7.08, 10.93, 2.73], [4.92, 2.69, 12.88], [7.39, 13.65, 6.56], [12.93, 2.44, 0.75], [3.78, 9.64, 7.09], [4.37, 1.37, 2.7], [2.14, 0.55, 13.62], [0.81, 4.81, 5.64], [0.96, 10.84, 1.27], [7.54, 7.85, 11.44], [10.5, 7.99, 6.51], [11.15, 8.36, 12.14], [9.36, 4.77, 11.91], [13.39, 5.84, 0.1]], "Sb": [[3.98, 8.72, 2.8], [11.44, 9.62, 8.18], [3.1, 11.46, 2.16], [4.92, 5.87, 5.7], [9.26, 13.43, 10.71], [3.6, 7.39, 12.16], [6.92, 6.79, 7.63], [10.6, 1.37, 12.74], [3.33, 3.22, 4.05], [13.35, 11.74, 12.62], [13.05, 0.35, 2.1], [5.16, 13.07, 5.68], [2.04, 4.21, 11.38], [2.31, 3.51, 8.58], [9.84, 3.79, 5.95], [10.9, 12.76, 0.67], [0.33, 4.32, 1.87], [9.93, 4.88, 9.51], [5.8, 9.31, 12.43], [1.29, 8.48, 10.73], [5.71, 4.42, 10.19], [5.17, 3.07, 6.35], [7.52, 2.44, 4.69], [8.77, 0.25, 2.55], [0.18, 8.07, 1.32], [6.59, 8.73, 1.47]]}}, "density": {"method": "The volume that VASP's r²SCAN+rVV10 gave after the learned potential's quench.", "known_error": "It was about 4% under the measured density in 32 chalcogenide glasses and films.", "g_per_cm3": 4.41}, "thermal_conductivity": {"method": "Calculated by the harmonic theory of Allen and Feldman, in r²SCAN+rVV10 without spin, by our plane-wave PAW DFT code. That relaxed the cell's atoms again at its volume, to 0.003 eV/Å, and found its force constants by perturbation theory, at 300 eV and Γ. They were interpolated to 4×4×4 wavevectors, with the long-ranged forces of the Born charges. A mode's diffusivity sums its couplings to the others by the heat flux, and we gave that sum's delta function a Gaussian's standard deviation of 0.51 meV, which is four spacings of the lower half of the modes. The modes have Bose–Einstein statistics, and the structure is frozen at every temperature. Anharmonicity, the long free paths of sound waves, any electrons' heat and a film's interfaces are left out.", "known_error": "It usually reads low, and it failed its check on changes. For about 35 chalcogenide glasses and films at room temperature, it gave a median of about 0.75 of the measured value, and 0.6 to 1.15 for eight in ten. Most bulk selenides read about 0.7, as did Ge₂Sb₂Te₅, the best-measured film, while one laboratory's films and two Te-rich glasses mostly read high. It followed the changes among bulk Ge–Ga–Se glasses, but among like tellurides it did worse than assuming none. Other temperatures are unchecked, and many such glasses soften or crystallise below 600 K.", "at_300_k_w_per_m_k": 0.192, "along_x_y_and_z_at_300_k_w_per_m_k": [0.21, 0.157, 0.208], "by_temperature_w_per_m_k": {"100 K": 0.167, "150 K": 0.18, "200 K": 0.187, "250 K": 0.19, "300 K": 0.192, "400 K": 0.194, "500 K": 0.195, "600 K": 0.195}}, "dielectric_response": {"method": "Perturbation theory in r²SCAN+rVV10 by our DFT code, on one shifted k-point, with the ions' part from the harmonic modes at Γ. One soft mode can dominate that part in a cell.", "known_error": "These weren't checked against measurements, and defect levels in a quenched cell's gap can inflate them. In 99 chalcogenide cells the electronic constant was a median 6% above that of a method in VASP, and the static one 9%. In this cell, the program warned that the k-points may be too few for this response.", "electronic_dielectric_constant": 13.6, "static_dielectric_constant": 21.2, "mean_born_charges_e": {"As": -0.47, "Ge": 2.54, "S": -2.14, "Sb": 1.34}}, "run_times": ["r²SCAN+rVV10 relaxation, perturbation theory with a field and Allen–Feldman sums in our DFT code (97 atoms): 622 s on 16 vCPUs (AMD EPYC)."]}